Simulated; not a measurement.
{"formula": "SrIrGe", "space_group": "P6_3/mmc", "property": "Bader charges", "method": {"name": "r²SCAN, with Bader's analysis of the density", "program": "our DFT code", "known_error": "In our tests on over 100 crystals, our DFT code's and VASP's mean charges of an element differed by 0.01 e in the median, and by about 0.3 e at most, in perchlorates, where our DFT code's match a calculation with all the electrons."}, "notes": ["A Bader charge is not an oxidation state: in a salt it's usually smaller, and in an alloy it also counts how the atoms share the space.", "Our own script averages the atoms' charges, and gives any maximum of the density on a bond between two like atoms of a non-metal or metalloid to those atoms.", "Electrons between the atoms, as in an electride, count as an atom's unless the density has a maximum there.", "The values leave out spin–orbit coupling."], "caution": "The crystal's structure or ground state is in some doubt; see the notes after the results.", "structure": {"cell": {"a": 4.172, "c": 9.411}, "sites": [["Sr", "2a", 0, 0, 0], ["Ir", "2c", "1/3", "2/3", 0.25], ["Ge", "2d", "1/3", "2/3", 0.75]], "relaxed_in": "r²SCAN", "starting_structure": "a calculated one from the Alexandria database"}, "values": {"mean_charges_e": {"Sr": 1.41, "Ir": -1.36, "Ge": -0.05}, "mean_basin_volumes_Å3": {"Sr": 19.1, "Ir": 30.6, "Ge": 21.2}}, "ground_state": {"method": "r²SCAN", "program": "our DFT code", "energy_above_hull_meV_per_atom": 48, "magnetic_order": "none"}, "notes_on_the_results": {"notes": ["The remaining notes are on the crystal's structure and ground state.", "Another structure of this formula, one from Alexandria in space group P4/nmm, lies 36 meV per atom below the crystal.", "Spin–orbit coupling takes the ground state's density of states at the Fermi level from 0.57 to 0.69 per eV per atom."]}, "run_times": {"this_property": ["Our DFT code, r²SCAN single point with Bader charges (6 atoms, 864 k-points): 27 s on 4 vCPUs (Intel Xeon)."]}}